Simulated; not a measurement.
{"formula": "LaTiRh2Al", "space_group": "I-4m2", "property": "Bader charges", "method": {"name": "r²SCAN, with Bader's analysis of the density", "program": "our DFT code", "known_error": "In our tests on over 100 crystals, our DFT code's and VASP's mean charges of an element differed by 0.01 e in the median, and by about 0.3 e at most, in perchlorates, where our DFT code's match a calculation with all the electrons."}, "notes": ["A Bader charge is not an oxidation state: in a salt it's usually smaller, and in an alloy it also counts how the atoms share the space.", "Our own script averages the atoms' charges, and gives any maximum of the density on a bond between two like atoms of a non-metal or metalloid to those atoms.", "Electrons between the atoms, as in an electride, count as an atom's unless the density has a maximum there."], "structure": {"cell": {"a": 4.095, "c": 11.487}, "sites": [["La", "2a", 0, 0, 0], ["Ti", "2c", 0, 0.5, 0.25], ["Rh", "4e", 0, 0, 0.3799], ["Al", "2d", 0, 0.5, 0.75]], "relaxed_in": "r²SCAN", "starting_structure": "a calculated one from the Alexandria database"}, "values": {"mean_charges_e": {"La": 1.47, "Ti": 1.31, "Rh": -2.18, "Al": 1.58}, "mean_basin_volumes_Å3": {"La": 21.7, "Ti": 11.2, "Rh": 27.4, "Al": 8.6}}, "ground_state": {"method": "r²SCAN", "program": "our DFT code", "energy_above_hull_meV_per_atom": 60, "magnetic_order": "none"}, "run_times": {"this_property": ["Our DFT code, r²SCAN single point with Bader charges (5 atoms, 864 k-points): 24 s on 4 vCPUs (AMD EPYC)."]}}